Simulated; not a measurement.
{"formula": "SrMg2FeH8", "space_group": "P-3m1", "property": "large polarons", "method": {"name": "r²SCAN, by Fröhlich's model and Feynman's solution of it, from the band masses, the Born charges and the vibrations at Γ", "program": "dft", "known_error": "In our tests on six simple semiconductors and halides, the electrons' coupling lay within 20% of the value that follows from measurements in five (listed by Devreese, arXiv:cond-mat/0004497) and was half of it in CuCl (whose measured phonon we took from memory), and holes, edges of d or f bands and compounds of Pb, Bi or Po weren't tested."}, "notes": ["Masses are in electron masses, at the polar phonons' energy from each band edge, and α is the Fröhlich coupling. The model leaves out short-range forces, which can trap a carrier whatever its α.", "The remaining notes are on the crystal's structure and ground state.", "The gap in r²SCAN is typically 20 to 30% too narrow, by our tests."], "structure": {"cell": {"a": 4.468, "c": 6.539}, "sites": [["Sr", "1a", 0, 0, 0], ["Mg", "2d", "1/3", "2/3", 0.3791], ["Fe", "1b", 0, 0, 0.5], ["H", "2d", "1/3", "2/3", 0.0882], ["H", "6i", 0.1611, 0.8389, 0.643]], "relaxed_in": "r²SCAN", "starting_structure": "a calculated one from the Materials Project"}, "values": {"electron_frohlich_coupling": 2.16, "electron_polaron_binding_meV": 141, "electron_polaron_mass_m_e": 1.2, "hole_frohlich_coupling": 6.62, "hole_polaron_binding_meV": null, "hole_polaron_mass_m_e": null, "mean_longitudinal_polar_phonon_meV": 63}, "ground_state": {"method": "r²SCAN", "program": "dft", "energy_above_hull_meV_per_atom": 0, "magnetic_order": "none"}, "notes_on_the_results": {"notes": ["ε∞ is 4.18 and ε₀ is 11.9, and 1/ε∞ − 1/ε₀, as a mean over directions, is 0.155. The longitudinal polar modes that screen most lie between 32 and 147 meV. One mean stands for them only roughly.", "Electrons, at M: the conductivity mass is 0.79, and α uses ⟨√m⟩² = 0.81. Summed over the polar modes, α is 2.16, and with a mean phonon of 63 meV the length √(ħ/2mω) is 8.6 Å. The polaron is bound by 141 meV, and its mass is 1.2.", "Holes, at L: the conductivity mass is 5.8, and α uses ⟨√m⟩² = 7.6. Summed over the polar modes, α is 6.62, and with a mean phonon of 64 meV the length √(ħ/2mω) is 2.8 Å. The polaron is bound by 483 meV, and its mass is 170. With the band's anisotropy, the coupling is taken to add to the polaron's mass as α = 7.90 would in a round band. By direction and band, the masses run from about 3.4 to 24 or more, so one mass stands for them only roughly. The polaron's binding and mass count as no value, since so strongly coupled a carrier may well trap itself and hop, which a large polaron's model doesn't describe."]}, "run_times": {"this_property": ["r²SCAN DFPT Γ-point phonons, permittivity and Born charges with their ground state (12 atoms, 144 k-points, further k-points of its own for the field's response): 18 s on 16 vCPUs (AMD EPYC).", "r²SCAN single point with band energies, 2 runs (12 atoms, 100 k-points, bands at 98 k-points): 9 to 11 s each on 4 vCPUs (AMD EPYC).", "Together these used 6.1 vCPU-minutes."]}}